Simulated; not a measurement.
{"formula": "CsB3O3F2(OH)2", "space_group": "P2_1/c", "property": "Bader charges", "method": {"name": "r²SCAN, with Bader's analysis of the density", "program": "our DFT code", "known_error": "In our tests on over 100 crystals, our DFT code's and VASP's mean charges of an element differed by 0.01 e in the median, and by about 0.3 e at most, in perchlorates, where our DFT code's match a calculation with all the electrons."}, "notes": ["Sites are numbered by element in the order of the structure's list, and are given only where an element's atoms differ by 0.05 e or more.", "A Bader charge is not an oxidation state: in a salt it's usually smaller, and in an alloy it also counts how the atoms share the space.", "Our own script averages the atoms' charges, and gives any maximum of the density on a bond between two like atoms of a non-metal or metalloid to those atoms.", "The remaining notes are on the crystal's structure and ground state.", "The gap in r²SCAN is typically 20 to 30% too narrow, by our tests."], "structure": {"cell": {"a": 7.523, "b": 5.866, "c": 15.532, "beta": 99.46}, "sites": [["Cs", "4e", 0.0872, 0.2129, 0.1157], ["H", "4e", 0.3394, 0.5449, 0.4846], ["H", "4e", 0.3606, 0.616, 0.2903], ["B", "4e", 0.2269, 0.222, 0.3686], ["B", "4e", 0.4295, 0.5846, 0.8411], ["B", "4e", 0.4504, 0.723, 0.0666], ["O", "4e", 0.261, 0.005, 0.331], ["O", "4e", 0.3054, 0.6795, 0.5163], ["O", "4e", 0.3795, 0.1922, 0.9301], ["O", "4e", 0.423, 0.5296, 0.1131], ["O", "4e", 0.4669, 0.7072, 0.3092], ["F", "4e", 0.0755, 0.2077, 0.4114], ["F", "4e", 0.1822, 0.1104, 0.8008]], "relaxed_in": "r²SCAN", "starting_structure": "a measured one from the Crystallography Open Database"}, "values": {"mean_charges_e": {"Cs": 0.94, "H": 0.64, "B": 2.44, "O": -1.56, "F": -0.87}, "charges_of_unlike_sites_e": {"B1": 2.48, "B2": 2.43, "B3": 2.42, "O1": -1.64, "O2": -1.47, "O3": -1.62, "O4": -1.64, "O5": -1.44}, "mean_basin_volumes_Å3": {"Cs": 36.3, "H": 1.9, "B": 1.4, "O": 17.6, "F": 16.0}}, "ground_state": {"method": "r²SCAN", "program": "our DFT code", "energy_above_hull_meV_per_atom": 0, "magnetic_order": "none"}, "notes_on_the_results": {"notes": ["The basins leave out 3% of the cell, where the density is under 0.001 electrons per bohr³."]}, "run_times": {"this_property": ["Our DFT code, r²SCAN single point with Bader charges (52 atoms, 60 k-points): 55 s on 16 vCPUs (Intel Xeon)."]}}